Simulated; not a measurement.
{"formula": "C14H12MnN2O4S", "space_group": "P-1", "property": "magnetocrystalline anisotropy and orbital moments", "method": {"name": "r²SCAN with spin–orbit coupling, in the projected form, by second variation", "program": "dft", "known_error": "On insulators with first-row d³ or high-spin d⁵ ions in our tests, it missed the measured anisotropy by up to 0.35 meV per magnetic atom. On eight of those in the DFT code, second variation missed by up to 0.13 meV, which was half of that crystal's measured value, and gave the wrong sign for one with a tiny anisotropy. r²SCAN has no unique form for spins that can tilt. On 60 random magnets with small cells, in the DFT code but with older PAW data and coarser k-meshes, the spin–orbit part in its multicollinear form, which we trust less, differed from the projected form's by a median of 21%, and had the other sign for 6. In the projected form, second variation came within 10% of self-consistent runs for 56 of the 58 of those that had both."}, "notes": ["The anisotropy is for 0 K, and includes the dipolar energy.", "The remaining notes are on the crystal's structure and ground state.", "Without a U, the gap in r²SCAN+rVV10 of a compound with moments on an open d shell can be several times too narrow.", "r²SCAN+rVV10 can choose the wrong magnetic order, or give one to a crystal that really has none."], "caution": "Some of these results are doubtful; see the notes after them.", "structure": {"cell": {"a": 7.804, "b": 8.997, "c": 10.309, "alpha": 73.81, "beta": 73.18, "gamma": 80.04}, "sites": [["N", "2i", 0.1256, 0.347, 0.1791], ["N", "2i", 0.2416, 0.6242, 0.1007], ["H", "2i", 0.0216, 0.1674, 0.3398], ["H", "2i", 0.0309, -0.005, 0.1842], ["H", "2i", 0.1272, 0.1055, 0.9234], ["H", "2i", 0.2314, 0.3658, 0.8339], ["H", "2i", 0.2543, 0.0018, 0.6981], ["H", "2i", 0.2911, 0.8092, 0.1589], ["H", "2i", 0.3643, 0.0474, 0.5158], ["H", "2i", 0.3492, 0.7812, 0.5865], ["H", "2i", 0.395, 0.5436, 0.7847], ["H", "2i", 0.4794, 0.9279, 0.9214], ["H", "2i", 0.4632, 0.2117, 0.2674], ["H", "2i", 0.4768, 0.3652, 0.4529], ["Mn", "2i", 0.0919, 0.5102, 0.3213], ["C", "2i", 0.0714, 0.1118, 0.1399], ["C", "2i", 0.0686, 0.2058, 0.2271], ["C", "2i", 0.128, 0.1715, -0.0035], ["C", "2i", 0.1666, 0.2283, 0.5825], ["C", "2i", 0.187, 0.3185, 0.9455], ["C", "2i", 0.1891, 0.4014, 0.0407], ["C", "2i", 0.2676, 0.5507, -0.0015], ["C", "2i", 0.2806, 0.6201, 0.4965], ["C", "2i", 0.3094, 0.0937, 0.6084], ["C", "2i", 0.3151, 0.7566, 0.0718], ["C", "2i", 0.3716, 0.6076, 0.8639], ["C", "2i", 0.4163, 0.7148, 0.5086], ["C", "2i", 0.4196, 0.8213, 0.9403], ["C", "2i", 0.4496, 0.7444, 0.835], ["O", "2i", 0.0517, 0.2606, 0.6875], ["O", "2i", 0.1763, 0.5593, 0.6102], ["O", "2i", 0.178, 0.2991, 0.4567], ["O", "2i", 0.2847, 0.6077, 0.3772], ["S", "2i", 0.4865, 0.1571, 0.6566]], "relaxed_in": "r²SCAN+rVV10", "starting_structure": "a measured one from the Crystallography Open Database"}, "values": {"anisotropy_constant_MJ_per_m3": 0.037, "anisotropy_energy_meV_per_magnetic_atom": 0.076, "easy_axis": "[0.26 1 −0.23]", "hard_axis": "[−0.52 0.06 1]", "direction_is_clear_of_the_known_error": false}, "ground_state": {"method": "r²SCAN+rVV10", "program": "dft", "energy_above_hull_meV_per_atom": 197, "magnetic_order": "antiferromagnetic"}, "notes_on_the_results": {"notes": ["In the calculated order, spins are opposed in all of the Mn–Mn pairs at 3.51 Å. The real crystal's pattern can be another.", "Spin–orbit coupling is added to the collinear state by second variation. In r²SCAN the spin moments within atomic spheres are Mn ±4.17 μB. Without spin–orbit coupling, and on a rough k-mesh, the gap is about 1.6 eV.", "The easiest direction comes out as [0.26 1 −0.23]. Spins along [1 −0.31 0.16] cost 0.076 meV per magnetic atom more, and along [−0.52 0.06 1], the hardest, 0.146. The barrier between the first two is K = 0.0368 MJ/m³. In our tests on insulators semilocal functionals have missed by as much as this K, so which direction is easiest is in some doubt.", "In meV per magnetic atom, the energy along [1 −0.31 0.16] less that along [0.26 1 −0.23] is made of +0.075 from spin–orbit coupling in second variation and +0.001 from the dipolar fields between the atoms (without a sample's shape). Half the change in each element's spin–orbit energy is N −0.002, H +0.000, Mn +0.078, C +0.000, O −0.001, S +0.000. That splits what two elements cause together equally between them, and would add up to the first part if second order were exact.", "Orbital moments projected on orthogonalised (Löwdin) atomic orbitals are all under 0.002 μB.", "The dipolar part is summed over the spin density of the run without spin–orbit coupling. It leaves out each atom's field on itself, taking an atom to be all the points that lie nearest to it. With touching spheres as the atoms, it would be −0.005 meV per magnetic atom, in place of +0.001.", "In its projected form, r²SCAN sees the spin density only along the direction that is being tested, so a tilt of the spins away from that direction has no exchange field.", "The finest k-mesh has 144 points, with a smearing of 0.05 eV. The directions are compared by their free energies at that smearing. The PAW data and the cutoff, of 594 eV, are the defaults of the DFT code.", "The remaining notes are on the crystal's structure and ground state.", "Its volume ends 5% smaller than in the measured structure from which it began. The calculation leaves out thermal and zero-point expansion."]}, "run_times": {"this_property": ["r²SCAN single point (68 atoms, 18 k-points, spin-polarised): 51 s on 8 vCPUs (Intel Xeon).", "NumPy and SciPy, dipolar sum over the spin density: 81 s on 8 vCPUs (Intel Xeon).", "r²SCAN single point with force-theorem magnetic anisotropy, continued from the converged state, 2 runs (68 atoms, 18 k-points, spin-polarised): 2.3 min and 9.2 min (144-point k-mesh for the non-self-consistent bands) on 8 vCPUs (Intel Xeon).", "Together these used 1.8 vCPU-hours."]}}